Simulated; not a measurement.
{"formula": "KZn2(BO3)Cl2", "space_group": "R32", "property": "point defect", "of": {"defect": "Li on Zn's site"}, "method": {"name": "HSE06 supercell at one k-point, with the atoms held where r²SCAN left them after a search in PBEsol, and corrected for its size", "program": "VASP 6.6.1, with our DFT code for the band gap and the permittivities, and pydefect 0.10.1 for the correction", "known_error": "Only two deep acceptors' levels were checked, which were 0.06 and 0.13 eV deeper than measured; it binds localised holes less deeply than our study in r²SCAN, by up to 2 eV in the widest gaps."}, "notes": ["Charges from +1 to −1 were calculated, in a supercell of 54 atoms whose images lie 9.9 Å apart. There, at one mean-value k-point, away from Γ, VASP relaxed nine defect structures with PBEsol, and then, with r²SCAN, the best at each charge that the defect held. A relaxation stops, often at its first step in the second functional, once it is predicted to gain under 4 meV more in the first or 8 meV in the second, and that gain is counted. One that runs out of steps may have up to 50 meV left. The size correction (after Kumagai and Oba) uses a static permittivity of 4.6 to 5.6 by axis.", "Only the nearest neighbours are listed, so longer bonds may be left out.", "The remaining notes are on the crystal's structure and ground state.", "The gap in r²SCAN is typically 20 to 30% too narrow, by our tests."], "caution": "Some of these results are doubtful; see the notes after them.", "values": {"host_band_gap_eV": 5.59, "stable_charges": [0, -1], "further_charges_may_be_stable": true, "transition_levels": [{"charges": "0/-1", "above_valence_band_eV": 0.97, "below_conduction_band_eV": 4.62}]}, "structure": {"cell": {"a": 4.948, "c": 26.383}, "sites": [["K", "3a", 0, 0, 0], ["Zn", "6c", 0, 0, 0.1944], ["B", "3b", 0, 0, 0.5], ["O", "9e", 0.2774, 0, 0.5], ["Cl", "6c", 0, 0, 0.2798]], "relaxed_in": "r²SCAN", "starting_structure": "a calculated one from the Materials Project"}, "ground_state": {"method": "r²SCAN", "program": "our DFT code", "energy_above_hull_meV_per_atom": 0, "magnetic_order": "none"}, "notes_on_the_results": {"notes": ["VASP then ran HSE06 on two of the defect's structures and on the perfect cell, with the atoms held. Those are the states that were stable in r²SCAN or might become so, and the hybrid hasn't tested any other charge. The valence-band top is the perfect cell's highest level, moved by r²SCAN's step from its k-point to the true top, and the gap of 5.6 eV is HSE06's by our DFT code.", "As the Fermi level rises through the gap, the defect's charge goes from 0 to −1. (0/−1) lies 0.97 eV above the valence-band top and 4.62 eV below the conduction-band bottom. No positive state was found to be stable in the gap (but no starting structure put a second hole into the first one's distortion).", "Counting from the valence-band top, the study from r²SCAN's energies, in the same gap, has (0/−1) at 1.71 eV. That study's energy at a charge of 0 isn't plain r²SCAN's, whose self-interaction tends to spread a carrier. The trapped hole's energy is taken from its orbital, as calculated in the same structure without that carrier.", "At a charge of −1, it has 3 O at 1.91 Å and 1 Cl at 2.36 Å, where Zn had 3 O at 1.95 Å and 1 Cl at 2.25 Å. At a charge of 0, with one unpaired electron and 91% of the atoms' spin on one Cl and one O, it has 3 O at 1.84 to 1.91 Å and 1 Cl at 2.42 Å, where Zn had 3 O at 1.95 Å and 1 Cl at 2.25 Å, and lies 0.4 Å off the site, and one Cl atom has moved 1.1 Å off its site.", "With self-interaction taken out, the study in r²SCAN traps a hole 1.71 eV from the valence-band top, at a charge of 0. Methods can differ by half an eV or more on such a carrier, even on one structure.", "HSE06 often makes so wide a gap too narrow, by a few tenths of an eV or, in the widest, by over 2 eV, so levels may lie further from one edge or both than is given, and one just inside the true gap may be missed."]}, "run_times": {"this_property": ["Our DFT code, r²SCAN single point (9 atoms, 50 k-points): 5 s on 4 vCPUs (AMD EPYC).", "Our DFT code, HSE06 single point with band energies (9 atoms, 32 k-points, bands at 1 k-point): 23 s on 16 vCPUs (AMD EPYC).", "Our DFT code, r²SCAN single point with band energies (9 atoms, 108 k-points, bands at 4 k-points): 5 s on 4 vCPUs (AMD EPYC).", "Our DFT code, r²SCAN DFPT Γ-point phonons, permittivity and Born charges with their ground state (9 atoms, 50 k-points, further k-points of its own for the field's response): 16 s on 16 vCPUs (AMD EPYC).", "pydefect, finite-size charge corrections, 19 runs: 2 to 5 s each on 4 vCPUs, summing to 52 s.", "Its runs, timed or not, include those on the perfect crystal, and the semilocal search for the defect's structures."]}}